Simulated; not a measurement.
{"title": "Diffusion of Hf through ScAl, by Al vacancies", "method": "Plane-wave PAW DFT in our DFT code, in a neutral periodic cell of the ideal crystal, of fixed size, at 0 K, with no zero-point energy or spin–orbit coupling. The learned potential PET-OMat-S 1.0 proposed starting structures, and gives none of the values. r²SCAN relaxed them with quicker settings: a 2×2×2 k-mesh, a smearing of 0.2 eV, coarser grids, larger cores for a host's late metals, and plane waves that fade out around 390 eV. r²SCAN's energies are single points at those structures, on a 5×5×5 mesh (interpolated from a coarser one) with that cutoff at 390 eV and a search for lower electronic and magnetic states, and are extrapolated from a smearing of 0.1 eV to none. PBEsol, RPBE and optB86b-vdW gave single points on the coarse mesh, with spin only where r²SCAN has moments and with those structures stretched to each one's own lattice, and take r²SCAN's correction for the mesh.", "search": "The potential found 13 forms and tried 86 paths between them. r²SCAN then made 13 relaxations, screened the saddles that could matter by single points, and made 6 climbing-image elastic bands, from bent starts. No saddle's vibrations were calculated. The search allows one vacancy, within 6.1 Å of the guest, and at most one host atom on a wrong site, so it leaves out clusters of vacancies. This is diffusion through the perfect lattice, while in a real film grain boundaries are often much faster.", "definitions": "The migration barrier is the highest saddle of the lowest path found on which the guest can travel without end, over the defect's lowest form. The pair has to travel as a whole, so the vacancy must also get round the guest, or leave it and come back. A binding energy is positive where the two attract. The activation energies are the highest saddle over the lone guest on its site, with and without the cost of making the vacancy, and hold at low temperature while few guests are paired. But where a vacancy costs less than the binding energy, most guests on these sites are paired in equilibrium, so the one with equilibrium vacancies counts from the pair, and equals the migration barrier. Clusters aren't allowed for. A guest that prefers another sort of site has to pay that difference too. A removed host atom goes to a reservoir at either of two limits. Each is where the host meets that pure element (hexagonal close-packed Sc; face-centred cubic Al) or, if that comes first, where the other element's vacancies cost nothing. Each method has its own limits, which are named as in r²SCAN. These are outer bounds, which ignore antisites, the host's other compounds and any that the guest would form. A relaxation volume is by how much the defect would swell a free crystal, and directions are on the conventional cell's three axes.", "known_errors": "Against measurements, the main method's activation energies with equilibrium vacancies, taken at a pure element's chemical potential or midway between the two and not at these records' narrower limits, were 51% off on average (2.25 eV, and at worst 101% too high, for Mo in MoSi₂) for 10 cases in TiC, ZrC, NbC, NiAl, MoSi₂, TiSi₂, CoSi₂ and TiN, and 9 were too high. That misses our mark for the values. The other functionals erred alike. The cell's size and the search's limits explain a part. The rest, which wasn't tested, is probably that real samples are off stoichiometry, and diffuse by clusters of defects or along boundaries. So diffusion in a real film may be many decades faster. The barrier wasn't checked apart from the other terms. In tests, a final mesh 1.6 times as dense moved 9 barriers by 0.01 eV on average (0.4% of their size, and 0.03 eV at most), and 21 vacancies' formation energies by 0.03 eV on average (1.4% of their size, and 0.13 eV at most). Cells of twice the size moved 14 barriers by 0.09 eV on average (3.0% of their size, and 0.39 eV at most), and 12 vacancies' formation energies by 0.07 eV on average (2.3% of their size, and 0.29 eV at most). VASP in our DFT code's place moved 7 barriers by 0.01 eV on average (0.3% of their size, and 0.02 eV at most), and 4 vacancies' formation energies by 0.01 eV on average (0.3% of their size, and 0.02 eV at most). The search can miss a lower path or form. Of 53 routes that a test searched again, twice as hard and with other potentials, 4 ended with a saddle or a resting form over 0.1 eV lower, and 2 with one that much higher, by up to 23% of the barrier. Binding energies are less sure in proportion. The denser mesh moved 7 of them by 0.03 eV on average (9% of their size, and 0.06 eV at most), and the larger cells moved 10 by 0.04 eV (10%, and 0.14 eV at most).", "host": {"name": "ScAl", "structure": "CsCl type", "space_group": "Pm-3m (221)", "r²SCAN lattice constants, Å": [3.371, 3.371, 3.371], "r²SCAN bulk modulus, GPa": 81, "supercell": "108 sites, at least 14.3 Å from their images", "formation energy, eV per atom": {"r²SCAN": -0.49, "PBEsol": -0.47, "RPBE": -0.43, "optB86b-vdW": -0.48}, "r²SCAN mean Bader charges, e": {"Sc": 1.28, "Al": -1.28}, "r²SCAN chemical potentials, in eV from the pure elements'": {"Sc-rich": {"Sc": 0.0, "Al": -0.98}, "Al-rich": {"Sc": -0.98, "Al": 0.0}}}, "no_result": "The highest saddle of the lowest path wasn't converged in r²SCAN.", "the lowest form, in r²SCAN": {"form": "The guest is on a site of Al, 0.03 Å from its centre. Empty site: Al (5.8 Å from the guest).", "guest's nearest atoms' distances, Å": {"Sc": [2.97, 2.97, 2.97, 2.99, 2.99, 2.99, 3.02, 3.12], "Al": [3.2, 3.2, 3.2, 3.24, 3.25, 3.25]}, "guest's Bader charge, e": -0.15, "guest's Bader volume, Å³": 23.2, "guest's moment, μB": 0.77, "relaxation volume, Å³": 9.3, "atoms around the guest (x y z from it, Å)": "Sc 1.70 -1.70 -1.74; Sc 1.70 1.74 1.70; Sc -1.74 -1.70 1.69; Sc -1.73 1.74 1.71; Sc -1.74 -1.71 -1.73; Sc 1.71 1.74 -1.73; Sc -1.75 1.75 -1.74; Sc 1.80 -1.80 1.80; Al 0.01 -0.01 3.20; Al 3.20 -0.01 0.01; Al 0.01 -3.20 0.01; Al -0.01 0.01 -3.24; Al -3.25 0.01 -0.01; Al -0.01 3.25 -0.02"}, "run_times": ["r²SCAN relaxation of the perfect supercell, in our DFT code (108 atoms): 83 s on 16 vCPUs (AMD EPYC).", "r²SCAN single points at the full cutoff, on the fine mesh with a search for lower electronic states, and on the coarse mesh, in our DFT code, 8 runs (107 to 108 atoms): 26 to 58 s each on one H100.", "single points in PBEsol, RPBE, optB86b-vdW, in our DFT code, 4 runs (107 to 108 atoms): 12 to 111 s each on one H100.", "relaxations of a reference crystal or molecule in each functional, in our DFT code, 8 runs (1 to 2 atoms): 5 to 22 s each on 8 vCPUs (AMD EPYC, Intel Xeon).", "a search for forms and paths with the learned potential PET-OMat-S 1.0, which only proposes structures (107 atoms): 454 s on 8 vCPUs (Intel Xeon).", "a stretch of the search for the lowest path, which is many r²SCAN relaxations and elastic bands, in our DFT code (107 atoms): 160 s on one H100.", "a search for single sites' forms with the learned potential PET-OMat-S 1.0, which only proposes structures, 2 runs (107 to 108 atoms): 38 to 127 s each on 4 vCPUs (Intel Xeon).", "r²SCAN relaxations of one site, in our DFT code, 2 runs (107 to 108 atoms): 84 to 117 s each on 8 vCPUs (AMD EPYC, AMD EPYC 9755)."]}